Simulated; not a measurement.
{"formula": "CdSe", "space_group": "P6_3mc", "property": "the electronic and static permittivities, Born charges and optical vibrations at Γ", "method": {"name": "the dielectric response, starting from the crystal as relaxed in PBE0", "program": "our DFT code", "run_in": "PBE0", "by_quantity": ["birefringence: PBE0, of the electrons alone, at long wavelengths; in size", "refractive index: PBE0, of the electrons alone, at long wavelengths"], "in_general": "Perturbation theory gives the electronic permittivity and, except in most magnets, the Born charges. Where it can't take the ground state's functional, another stands in. Harmonic vibrations give the ions' part. Against measurements, r²SCAN's electronic permittivity was typically 5% off (HSE06's 2%), at worst 31% high or 66% low, and the top frequency 3%. Across 120 crystals, r²SCAN's static permittivity was typically 4% off below 20, and 21% above. Our DFT code gives the electrons' response and force constants. A repeat uses VASP. Our own scripts take slopes where runs give only forces or Berry phases, impose symmetry and sum rules, find the modes, and apply Gonze and Lee's formulas.", "caveats": ["Our DFT code calculated the response to a field and the vibrations at Γ by perturbation theory in PBE0, for the relaxed crystal. The field's k-mesh was a little too coarse. So the response is corrected by two thirds of the change that r²SCAN shows from that mesh to a converged one, since HSE06's electronic permittivity changed by about that share in our tests."]}, "values": {"electronic_permittivity": 5.92, "static_permittivity": 9.3, "refractive_index": 2.434, "birefringence": 0.015, "lowest_optical_vibration_at_Γ_in_cm⁻¹": 37, "highest_vibration_at_Γ_without_the_longitudinal_shift_in_cm⁻¹": 184, "highest_vibration_at_Γ_with_the_longitudinal_shift_in_cm⁻¹": 205}, "structure": {"cell": {"a": 4.347, "c": 7.082}, "sites": [["Cd", "2b", "1/3", "2/3", 0], ["Se", "2b", "1/3", "2/3", 0.3761]], "relaxed_in": "PBE0", "starting_structure": "a measured one from the Crystallography Open Database"}, "notes_on_the_results": {"notes": ["Our DFT code calculated the response to a field and the vibrations at Γ by perturbation theory in PBE0, for the relaxed crystal. The field's k-mesh was a little too coarse. So the response is corrected by two thirds of the change that r²SCAN shows from that mesh to a converged one, since HSE06's electronic permittivity changed by about that share in our tests. Uncorrected, its mean is 5.77.", "Electronic permittivity ε∞, with the ions held: 5.90 in the plane of a and b and 5.97 along c, with a mean of 5.92. Well below the gap and above the vibrations, the mean gives a refractive index of 2.434, and the birefringence is 0.015, with the higher index for a field along c.", "Born charges in e, as means over directions: Cd +2.23, Se −2.23. For a shift and a field along c they are +2.29 and −2.29.", "Static permittivity, with the ions free and the cell held: 9.16 in the plane of a and b and 9.70 along c, with a mean of 9.34. Of the 3.42 that the ions add to the mean, 2.18 comes from the vibration at 165 cm⁻¹ (kinetic energy 59% Se and 41% Cd) and 1.24 from that at 160 cm⁻¹ (59% Se and 41% Cd). The polar vibrations' mean frequency, weighted by what each adds and taken over inverse squares, is 163 cm⁻¹.", "Optical vibrations at Γ, without the longitudinal shift, in cm⁻¹: 37 (×2), 123, 160*, 165* (×2), 167 (×2), 184. Those marked * are infrared-active. The lowest one's kinetic energy is 66% Cd and 34% Se, and the highest one's 88% Se and 12% Cd. With the field that a long polar wave brings, the highest frequency in any direction is 205 cm⁻¹, and that vibration's kinetic energy is 59% Se and 41% Cd."]}, "run_times": {"this_calculation": ["Our DFT code, PBE0 DFPT Γ-point phonons with their ground state (4 atoms, 245 k-points): 5.6 min on 32 vCPUs (Intel Xeon).", "Our DFT code, PBE0 single point (4 atoms, 75 k-points): 9 s on 16 vCPUs (Intel Xeon).", "Our DFT code, PBE0 DFPT permittivity and Born charges with their ground state (4 atoms, 75 k-points): 85 s on 16 vCPUs (Intel Xeon).", "Our DFT code, r²SCAN DFPT permittivity and Born charges with their ground state, 2 runs (4 atoms): 24 s (75 k-points) and 3.4 min (245 k-points, 1,568-point k-mesh for the field's response in a reduced basis, 5,808-point k-mesh for the sum of the electric susceptibility) on 4 vCPUs (AMD EPYC).", "Together these used 3.7 vCPU-hours."]}}